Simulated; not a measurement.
{"material": "amorphous Ga₀.₈Ta₀.₂O₁.₇ on InAs", "family": "amorphous insulators on silicon, germanium and other cubic channels", "design": {"channel": "InAs", "host": "Ga", "guest": "Ta", "share": 0.2, "nitrogen": 0}, "what": "one cell of amorphous Ga₀.₈Ta₀.₂O₁.₇", "formula": "Ga35Ta9O75", "method": "Quenched from the melt with the learned potential PET-MAD, which also gave the vibrations, and relaxed with its cell in r²SCAN (our DFT code). The gap with vibrations is from one snapshot, so its difference from the gap at rest is noisy. A gap is at Γ. It passes over one filled level for every 20 anions, and up to as many empty ones that are spread over fewer than ten atoms. The optical permittivity is from r²SCAN in VASP.", "check_against_measurements": {"summary": "This method failed its check, against internal photoemission from one group on 12 channels and photoemission from seven groups on silicon. Between channels, a change in the insulator's conduction edge over the channel's valence edge was 0.68 eV off (root mean square), where 0.5 was allowed and predicting no change gives 0.70. A change of insulator was 0.69 eV off for electrons, against 0.64, and 0.87 for holes, against 0.92. Without silica, both were about twice as far off as predicting no change. Against internal photoemission, the conduction edges of insulators other than silica lay 0.5 eV too low on silicon, on average, and 0.5 eV too high on germanium. Barriers for holes were 0.7 eV too high on average, and Al₂O₃'s and HfO₂'s on silicon 0.9 to 2.3 eV too high. Nine of the alloy channels weren't compared, SiGe among them. The channel's gap, which the barrier for electrons subtracts, is unchecked, as are the density, the permittivity and the bonds.", "properties": {}}, "caveats": ["By our own rule, a cell is partly crystallised if its cations' strongest Bragg peak is over half a perfect crystal's. Glassy ones have 0.15 to 0.4 of it, and some lie between.", "The hybrid's gaps of these glasses can miss those of real films by about 2 eV either way. Silica's is 9.9 eV against a measured 8.9 (Afanas'ev and Stesmans, 2000)."], "quench_ps": 15.0, "partly_crystallised": false, "density_g_cm3": 5.633, "optical_permittivity_zz": 3.5, "gap_ev": {"r2scan": 3.276, "hse06": 4.423, "dielectric_dependent_pbe0": 5.529, "dielectric_dependent_pbe0_with_vibrations": 5.396}, "cations": {"Ga": {"anions_around": 4.514, "median_bond_angstrom": 1.885}, "Ta": {"anions_around": 5.667, "median_bond_angstrom": 1.976}}, "largest_force_left_ev_angstrom": 0.024, "structure_from_learned_potential": {"lattice_angstrom": [[11.608, 0.0, 0.0], [0.0, 11.608, 0.0], [0.0, 0.0, 11.608]], "sites_fractional": [["O", 0.3397, 0.5158, 0.2224], ["O", 0.2465, 0.9314, 0.221], ["O", 0.9338, 0.6309, 0.0822], ["O", 0.5873, 0.5757, 0.8193], ["Ga", 0.5207, 0.6485, 0.947], ["O", 0.4783, 0.9186, 0.5548], ["Ga", 0.3291, 0.6422, 0.1221], ["O", 0.8356, 0.4332, 0.7577], ["Ga", 0.5892, 0.2608, 0.9577], ["O", 0.5054, 0.9225, 0.0304], ["O", 0.6779, 0.9756, 0.9141], ["O", 0.0504, 0.7613, 0.882], ["Ga", 0.9222, 0.1497, 0.627], ["O", 0.8171, 0.2721, 0.5742], ["Ga", 0.6771, 0.5291, 0.5506], ["O", 0.3725, 0.7177, 0.6251], ["Ga", 0.3547, 0.1998, 0.9938], ["Ga", 0.7445, 0.3037, 0.7137], ["Ga", 0.1653, 0.1778, 0.6442], ["Ga", 0.8758, 0.8459, 0.5952], ["Ta", 0.1645, 0.8837, 0.5373], ["O", 0.2659, 0.3015, 0.1117], ["Ta", 0.9252, 0.5685, 0.697], ["Ga", 0.3281, 0.5046, 0.382], ["O", 0.3982, 0.1081, 0.395], ["Ga", 0.3307, 0.8455, 0.8104], ["Ta", 0.0977, 0.3138, 0.4224], ["O", 0.5873, 0.443, 0.1887], ["Ga", 0.5212, 0.9993, 0.8881], ["O", 0.0962, 0.7467, 0.5095], ["O", 0.49, 0.1499, 0.9049], ["Ga", 0.7382, 0.8156, 0.3137], ["O", 0.2576, 0.0561, 0.5903], ["O", 0.0129, 0.9423, 0.6166], ["O", 0.6287, 0.722, 0.0343], ["O", 0.1169, 0.1118, 0.0889], ["Ga", 0.6604, 0.8804, 0.0495], ["Ga", 0.2727, 0.7943, 0.2984], ["O", 0.1772, 0.6778, 0.0768], ["O", 0.4208, 0.5591, 0.0273], ["O", 0.7536, 0.6741, 0.2433], ["O", 0.1705, 0.6702, 0.2994], ["Ga", 0.8149, 0.0314, 0.8604], ["Ga", 0.0912, 0.6045, 0.4356], ["O", 0.2353, 0.3682, 0.3647], ["O", 0.6694, 0.252, 0.3582], ["O", 0.0959, 0.9613, 0.4061], ["O", 0.282, 0.8658, 0.9691], ["O", 0.37, 0.0933, 0.1174], ["O", 0.8295, 0.5648, 0.565], ["O", 0.9485, 0.7267, 0.6691], ["Ga", 0.1137, 0.0178, 0.2264], ["Ta", 0.059, 0.6045, 0.173], ["O", 0.8384, 0.6278, 0.834], ["O", 0.8481, 0.0682, 0.4964], ["O", 0.4295, 0.9593, 0.7717], ["O", 0.4518, 0.3307, 0.0008], ["O", 0.7332, 0.514, 0.0144], ["O", 0.6121, 0.824, 0.4126], ["O", 0.6237, 0.3953, 0.6206], ["Ta", 0.4204, 0.0779, 0.5455], ["Ga", 0.4628, 0.6157, 0.7165], ["O", 0.4171, 0.7124, 0.8406], ["O", 0.2029, 0.8573, 0.7071], ["Ta", 0.4606, 0.752, 0.4981], ["O", 0.0978, 0.455, 0.1524], ["Ga", 0.3392, 0.1725, 0.2557], ["O", 0.7302, 0.87, 0.6384], ["O", 0.8232, 0.8159, 0.0204], ["O", 0.5668, 0.6401, 0.5818], ["O", 0.0446, 0.1595, 0.7494], ["O", 0.839, 0.4282, 0.219], ["O", 0.4105, 0.6544, 0.3855], ["O", 0.2123, 0.3193, 0.5963], ["O", 0.4448, 0.2948, 0.2546], ["O", 0.6573, 0.3411, 0.8409], ["Ga", 0.9372, 0.9863, 0.3936], ["Ga", 0.8904, 0.7676, 0.8853], ["Ga", 0.8185, 0.5437, 0.3168], ["Ga", 0.6412, 0.9317, 0.5333], ["O", 0.3853, 0.7757, 0.1836], ["O", 0.1816, 0.1652, 0.2841], ["Ga", 0.7303, 0.1772, 0.4801], ["Ga", 0.3616, 0.9256, 0.1009], ["O", 0.0119, 0.2924, 0.2862], ["Ga", 0.8972, 0.9537, 0.1105], ["O", 0.0803, 0.5208, 0.7023], ["Ga", 0.0542, 0.8868, 0.7718], ["O", 0.3764, 0.478, 0.6879], ["O", 0.4594, 0.4223, 0.4504], ["O", 0.9491, 0.0367, 0.2458], ["Ga", 0.1299, 0.8295, 0.0034], ["Ta", 0.1085, 0.2814, 0.1485], ["O", 0.042, 0.8805, 0.1249], ["Ga", 0.2171, 0.4725, 0.636], ["O", 0.0286, 0.2828, 0.0056], ["O", 0.8892, 0.9029, 0.7982], ["Ta", 0.5708, 0.3727, 0.3325], ["O", 0.0493, 0.185, 0.5252], ["O", 0.2299, 0.1842, 0.8953], ["O", 0.6085, 0.0866, 0.527], ["O", 0.6982, 0.2497, 0.0656], ["Ga", 0.4659, 0.3715, 0.6088], ["O", 0.6829, 0.4962, 0.3959], ["O", 0.304, 0.8459, 0.4474], ["O", 0.9689, 0.606, 0.3238], ["Ga", 0.7347, 0.3891, 0.116], ["O", 0.2331, 0.5564, 0.5014], ["Ga", 0.4169, 0.4143, 0.1264], ["Ga", 0.7212, 0.496, 0.8581], ["O", 0.1024, 0.9789, 0.894], ["O", 0.0347, 0.4501, 0.4741], ["O", 0.7417, 0.9197, 0.1881], ["Ta", 0.0781, 0.1377, 0.9265], ["O", 0.9068, 0.0622, 0.9868], ["O", 0.441, 0.2183, 0.6204], ["O", 0.8577, 0.8487, 0.422], ["O", 0.8079, 0.1457, 0.7497], ["Ga", 0.7734, 0.6581, 0.0822]]}, "structure_after_r2scan": {"lattice_angstrom": [[11.513, -0.091, -0.152], [-0.091, 11.56, 0.128], [-0.152, 0.128, 11.674]], "sites_fractional": [["O", 0.3494, 0.5184, 0.2269], ["O", 0.253, 0.9269, 0.2243], ["O", 0.9309, 0.6305, 0.0816], ["O", 0.5854, 0.5705, 0.8241], ["Ga", 0.5179, 0.6403, 0.9487], ["O", 0.4868, 0.9166, 0.5606], ["Ga", 0.3296, 0.6421, 0.1215], ["O", 0.8393, 0.4321, 0.7602], ["Ga", 0.5929, 0.2592, 0.9611], ["O", 0.5049, 0.9251, 0.0269], ["O", 0.6749, 0.972, 0.9065], ["O", 0.0484, 0.7579, 0.885], ["Ga", 0.9212, 0.1461, 0.6248], ["O", 0.8207, 0.2749, 0.5754], ["Ga", 0.6789, 0.5304, 0.5518], ["O", 0.3741, 0.7168, 0.6262], ["Ga", 0.3566, 0.2012, 0.9944], ["Ga", 0.7484, 0.3014, 0.7154], ["Ga", 0.1645, 0.1763, 0.6429], ["Ga", 0.88, 0.841, 0.5857], ["Ta", 0.1649, 0.8858, 0.5357], ["O", 0.2652, 0.3088, 0.1033], ["Ta", 0.9283, 0.5696, 0.7013], ["Ga", 0.3234, 0.5096, 0.3833], ["O", 0.3992, 0.1012, 0.403], ["Ga", 0.3284, 0.8445, 0.8113], ["Ta", 0.0928, 0.3171, 0.422], ["O", 0.5866, 0.4446, 0.1896], ["Ga", 0.5182, 0.0022, 0.8844], ["O", 0.0923, 0.7486, 0.5063], ["O", 0.4883, 0.1519, 0.9048], ["Ga", 0.7364, 0.8185, 0.3107], ["O", 0.2557, 0.0553, 0.5922], ["O", 0.0114, 0.9455, 0.6141], ["O", 0.6235, 0.7186, 0.0365], ["O", 0.1205, 0.1086, 0.0858], ["Ga", 0.6586, 0.8779, 0.0444], ["Ga", 0.2871, 0.7872, 0.3034], ["O", 0.1761, 0.6779, 0.0783], ["O", 0.4095, 0.5547, 0.0244], ["O", 0.7511, 0.6766, 0.2439], ["O", 0.1753, 0.666, 0.3], ["Ga", 0.8143, 0.0262, 0.8556], ["Ga", 0.0908, 0.6079, 0.4342], ["O", 0.2301, 0.3723, 0.3648], ["O", 0.6643, 0.2587, 0.3586], ["O", 0.0954, 0.967, 0.4056], ["O", 0.2821, 0.8664, 0.968], ["O", 0.3741, 0.0928, 0.119], ["O", 0.8331, 0.569, 0.5673], ["O", 0.9551, 0.7296, 0.6735], ["Ga", 0.1176, 0.0112, 0.2246], ["Ta", 0.0585, 0.603, 0.1732], ["O", 0.8366, 0.626, 0.833], ["O", 0.8422, 0.0711, 0.4887], ["O", 0.4231, 0.9642, 0.7667], ["O", 0.4584, 0.3298, 0.0064], ["O", 0.7303, 0.5115, 0.0169], ["O", 0.6118, 0.8322, 0.4082], ["O", 0.6261, 0.3946, 0.6218], ["Ta", 0.4214, 0.0748, 0.555], ["Ga", 0.4638, 0.6156, 0.7196], ["O", 0.419, 0.7136, 0.8407], ["O", 0.1994, 0.8526, 0.7072], ["Ta", 0.4646, 0.7562, 0.5041], ["O", 0.097, 0.4531, 0.1556], ["Ga", 0.3454, 0.161, 0.26], ["O", 0.7352, 0.8622, 0.6295], ["O", 0.8205, 0.8151, 0.0195], ["O", 0.5684, 0.6395, 0.5826], ["O", 0.044, 0.1609, 0.7469], ["O", 0.8392, 0.4312, 0.2261], ["O", 0.4009, 0.6701, 0.3855], ["O", 0.2101, 0.3202, 0.5951], ["O", 0.4391, 0.2936, 0.259], ["O", 0.6631, 0.3361, 0.8426], ["Ga", 0.9367, 0.9951, 0.3897], ["Ga", 0.8878, 0.765, 0.8888], ["Ga", 0.818, 0.5467, 0.3201], ["Ga", 0.6486, 0.9381, 0.5286], ["O", 0.3908, 0.7752, 0.1799], ["O", 0.187, 0.1618, 0.2769], ["Ga", 0.7284, 0.1852, 0.4806], ["Ga", 0.3639, 0.9244, 0.1011], ["O", 0.0125, 0.2851, 0.2837], ["Ga", 0.8966, 0.9535, 0.1084], ["O", 0.083, 0.5193, 0.7034], ["Ga", 0.0509, 0.8818, 0.7694], ["O", 0.3783, 0.4759, 0.6892], ["O", 0.4564, 0.4288, 0.4517], ["O", 0.9519, 0.0367, 0.24], ["Ga", 0.1285, 0.8314, 0.003], ["Ta", 0.1101, 0.2778, 0.1479], ["O", 0.0427, 0.8796, 0.1238], ["Ga", 0.2176, 0.472, 0.638], ["O", 0.029, 0.2798, 0.0034], ["O", 0.8874, 0.8999, 0.7988], ["Ta", 0.565, 0.3789, 0.3334], ["O", 0.0471, 0.1833, 0.5227], ["O", 0.2307, 0.1846, 0.895], ["O", 0.6098, 0.0916, 0.5346], ["O", 0.7007, 0.2467, 0.0732], ["Ga", 0.4659, 0.373, 0.6086], ["O", 0.6819, 0.5008, 0.3984], ["O", 0.304, 0.8536, 0.4517], ["O", 0.9686, 0.6124, 0.3207], ["Ga", 0.733, 0.3874, 0.1237], ["O", 0.2322, 0.5572, 0.5036], ["Ga", 0.4069, 0.411, 0.1257], ["Ga", 0.7246, 0.4926, 0.8607], ["O", 0.0995, 0.9775, 0.8917], ["O", 0.028, 0.4516, 0.4681], ["O", 0.741, 0.9203, 0.1825], ["Ta", 0.0775, 0.1368, 0.9248], ["O", 0.9059, 0.0613, 0.983], ["O", 0.4408, 0.2186, 0.6212], ["O", 0.8608, 0.8514, 0.4168], ["O", 0.8061, 0.1418, 0.7449], ["Ga", 0.7698, 0.6564, 0.0852]]}, "run_times": ["r²SCAN and HSE06 on the channel's crystal in our DFT code (8 atoms): 52 s on 16 vCPUs (AMD EPYC).", "melt, quench and vibrations of the glass with PET-MAD, 6 runs (119 atoms): 1,304 to 4,100 s each on 4 vCPUs (AMD EPYC, Intel Xeon).", "r²SCAN relaxation of the glass in our DFT code, 6 runs (119 atoms): 457 to 924 s each on 16 vCPUs (AMD EPYC, Intel Xeon).", "levels of the glass in our DFT code, once with HSE06 and twice with dielectric-dependent PBE0, 6 runs (119 atoms): 410 to 1,255 s each on 16 vCPUs (AMD EPYC, Intel Xeon).", "melt and quench of the insulator on the channel with PET-MAD, 10 runs (273 atoms): 651 to 1,798 s each on 16 vCPUs (AMD EPYC, Intel Xeon).", "r²SCAN relaxation of the stack in our DFT code, 10 runs (273 atoms): 315 to 764 s each on 16 vCPUs (AMD EPYC, Intel Xeon)."]}